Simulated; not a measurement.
{"formula": "Sc4In", "space_group": "I4/mmm", "property": "Bader charges", "method": {"name": "r²SCAN, with Bader's analysis of the density", "program": "our DFT code", "known_error": "In our tests on over 100 crystals, our DFT code's and VASP's mean charges of an element differed by 0.01 e in the median, and by about 0.3 e at most, in perchlorates, where our DFT code's match a calculation with all the electrons."}, "notes": ["A Bader charge is not an oxidation state: in a salt it's usually smaller, and in an alloy it also counts how the atoms share the space.", "Our own script averages the atoms' charges, and gives any maximum of the density on a bond between two like atoms of a non-metal or metalloid to those atoms.", "Electrons between the atoms, as in an electride, count as an atom's unless the density has a maximum there.", "The remaining notes are on the crystal's structure and ground state.", "r²SCAN can give a metal moments that are too large, or that the real one lacks, and can choose the wrong order."], "caution": "Some of these results are doubtful; see the notes after them.", "values": {"mean_charges_e": {"Sc": null, "In": -1.5}, "mean_basin_volumes_Å3": {"Sc": 20.2, "In": 32.9}, "electrons_outside_the_atoms_per_formula_unit": null}, "structure": {"cell": {"a": 3.36, "c": 21.488}, "sites": [["Sc", "4e", 0, 0, 0.1957], ["Sc", "4e", 0, 0, 0.4079], ["In", "2a", 0, 0, 0]], "relaxed_in": "r²SCAN", "starting_structure": "a calculated one from the Alexandria database"}, "ground_state": {"method": "r²SCAN", "program": "our DFT code", "energy_above_hull_meV_per_atom": 97, "magnetic_order": "antiferromagnetic"}, "notes_on_the_results": {"notes": ["The density has maxima away from the nuclei, whose 0.90 electrons per formula unit belong to no atom.", "Some are so faint that a small change of the density could remove them. Sc has +0.60 e with them and about +0.37 without, so its charge is not settled.", "The basins leave out 6% of the cell, where the density is under 0.001 electrons per bohr³ or belongs to no atom."]}, "run_times": {"this_property": ["Our DFT code, r²SCAN single point with Bader charges (10 atoms, 512 k-points, spin-polarised): 55 s on 16 vCPUs (Intel Xeon)."]}}